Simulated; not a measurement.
{"formula": "Sr2Sn2Bi", "space_group": "P4/mbm", "property": "plasma frequency and Fermi velocity", "method": {"name": "r²SCAN+rVV10", "program": "The DFT code and BoltzTraP2 26.3.1", "known_error": "In our tests on 28 metals, its plasma frequencies missed the measured ones by 13% in the median and were mostly too high, most of all in the magnets Fe and FeSn, at 1.7 and 2.6 times the measured."}, "notes": ["BoltzTraP2 interpolated the bands from 420 irreducible k-points. The sums over the Fermi surface are at 300 K, without spin–orbit coupling. The plasma frequency is Drude's, unscreened. All electrons are taken to have one mean free path λ, which isn't calculated. Correlations that make electrons heavier are left out."], "structure": {"cell": {"a": 8.265, "c": 4.84}, "sites": [["Sr", "4g", 0.1765, 0.6765, 0], ["Sn", "4h", 0.3777, 0.8777, 0.5], ["Bi", "2b", 0, 0, 0.5]], "relaxed_in": "r²SCAN+rVV10", "starting_structure": "a calculated one from the Alexandria database"}, "values": {"plasma_frequency_eV": 3.39, "rms_fermi_velocity_1e5_m_per_s": 7.48, "resistivity_times_mean_free_path_1e-16_ohm_m2": 33.0, "lowest_plasma_frequency_eV": 3.21, "highest_plasma_frequency_eV": 3.73, "resistivity_times_mean_free_path_along_best_axis_1e-16_ohm_m2": 23.9, "resistivity_times_mean_free_path_along_worst_axis_1e-16_ohm_m2": 40.7}, "ground_state": {"method": "r²SCAN+rVV10", "program": "dft", "energy_above_hull_meV_per_atom": 57, "magnetic_order": "none"}, "notes_on_the_results": {"notes": ["The plasma frequency is 3.21 eV in the ab plane and 3.73 along c, with a root mean square of 3.39. On their own k-mesh, these sums have 0.26 states per eV and atom at the Fermi level.", "The resistivity times λ is 40.7 × 10⁻¹⁶ Ω m² in the ab plane and 23.9 along c, with a harmonic mean of 33.0."]}, "run_times": {"this_property": ["r²SCAN+rVV10 single point with band energies, 7 runs (10 atoms, 128 k-points): from 11 s (bands at 36 k-points) to 21 s (bands at 320 k-points) on 16 vCPUs (AMD EPYC), summing to 1.9 min.", "BoltzTraP2, band interpolation and Boltzmann transport, 4 runs (10 atoms, 6 bands): from 5 s (36 irreducible k-points) to 7 s (420 irreducible k-points) on 4 vCPUs (AMD EPYC), summing to 23 s.", "Together these used 32 vCPU-minutes."]}}